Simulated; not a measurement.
{"formula": "Ni5Ga2Sn", "space_group": "I4/mmm", "property": "optical response and colour of a metal", "method": {"name": "r²SCAN", "program": "dft", "known_error": "In our tests on 21 metals, its reflectance near 633 nm missed the measured one by 4 percentage points in the median, but by 19 to 28 in copper, TiN and AuAl₂, and in an earlier test by 38 in VN."}, "notes": ["The spectrum is that of independent particles, without local fields or spin–orbit coupling. The free electrons' damping isn't calculated, but taken as 0.1 eV. The transitions between bands are smeared by 0.1 eV, and their lifetimes, which would smooth peaks and dips, are left out.", "A reflectance is a flat surface's at normal incidence, and the colour is that of its mirror reflection in daylight. They and ε are means over polarisations. The film is free-standing and has that mean ε, and the sunlight is AM1.5G. The sphere is far smaller than the wavelength, and a value for a range is a mean over photon energy.", "The lowest plasmon is taken as the first energy at which ε₁ rises through zero with an ε₂ under 2, or under 5 if that zero is sharp. The strongest peak of energy loss can lie far higher. Over 8 eV ε₁ often grazes zero, so the plasmon can be many eV wide, and another zero could have counted. Its energy hasn't been tested against measurement."], "structure": {"cell": {"a": 3.757, "c": 13.902}, "sites": [["Ni", "2a", 0, 0, 0], ["Ni", "8g", 0, 0.5, 0.1329], ["Ga", "4e", 0, 0, 0.2454], ["Sn", "2b", 0, 0, 0.5]], "relaxed_in": "r²SCAN", "starting_structure": "a calculated one from the Alexandria database"}, "values": {"unscreened_plasma_energy_of_free_electrons_eV": 4.47, "least_unscreened_plasma_energy_over_polarisations_eV": 4.24, "polarisation_of_plasmon_and_onset": "along c", "lowest_plasmon_eV": 16.88, "interband_onset_eV": null, "reflectance_percent": {"450 nm": 41, "550 nm": 56, "633 nm": 61, "650 nm": 61}, "permittivity_at_633_nm": {"ε1": -7.7, "ε2": 15}, "interband_ε2": {"0.5 eV": 57, "0.75 eV": 76, "1 eV": 50, "1.25 eV": 32, "1.5 eV": 21, "2 eV": 15, "3 eV": 7.8, "5 eV": 13}, "plasmonic_quality_−ε1/ε2_at_633_nm": 0.5, "colour_CIELAB": {"L*": 80, "a*": -1, "b*": 14, "C*": 14}, "sunlight_absorbed_by_an_opaque_piece_percent": 38, "daylight_through_a_10_nm_film_percent": 34, "width_of_hyperbolic_range_eV": 0.0, "absorption_of_a_small_sphere_in_water_um2_per_um3": {"400 to 700 nm": 24, "700 to 1350 nm": 4.7}, "mean_interband_ε2_from_800_to_2500_nm": 48}, "ground_state": {"method": "r²SCAN", "program": "dft", "energy_above_hull_meV_per_atom": 65, "magnetic_order": "none"}, "notes_on_the_results": {"notes": ["The free electrons' plasma energy is 4.47 eV (4.2 across c and 4.9 along c). The plasmon is given for light polarised along c, where the crystal conducts best. That polarisation's ε₁ first rises through zero at 0.61 eV, but with an ε₂ of 95 that is too damped to count as a plasmon. The lowest zero that is sharp, or has little loss, is the plasmon at 16.88 eV.", "Up to 8 eV, the mean ε₂ of the transitions between bands has local peaks of 77 at 0.8 eV and 13 at 4.9 eV. For light polarised along c, the ε₂ of the transitions between bands is already over 1 at 0.3 eV, the lowest energy that is looked at, so no onset is given. A clear window, in which it stays under 1 just above the plasmon, is looked for only where the plasmon lies under 5 eV.", "At 633 nm, by axis, ε is −5.5 + 15i across c and −12 + 17i along c. Depending on the polarisation, it reflects 57% across c and 68% along c, a contrast of 11 points.", "Between 0.5 and 5 eV, a small sphere of it in water absorbs with its most prominent peak at 3.01 eV, where its cross-section for each volume is 33 μm² per μm³ and ε is −1.5 + 8.6i for the polarisation that absorbs most. The sphere's plasmon needs ε₁ near −3.5 and a small ε₂.", "From 2.72 eV to 3.21 eV, ε₁ is negative for one polarisation and positive for another, and that is the widest of several such stretches. But to count as hyperbolic it has to be larger in size than ε₂ in both, and no such range is 0.05 eV wide. Within that stretch it comes nearest at 3.02 eV, where ε is 1.3 + 7.4i across c and −1.4 + 8.5i along c."]}, "run_times": {"this_property": ["r²SCAN single point with independent-particle optics (8 atoms, 576 k-points, 124 bands, k·p interpolation between the k-points): 1.7 min on 4 vCPUs (Intel Xeon)."]}}